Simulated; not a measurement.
{"formula": "BiPS4", "space_group": "Ibca", "property": "point defect", "of": {"defect": "F on S's site", "site": ["S", "16f", 0.0958, 0.1108, 0.4964]}, "method": {"name": "DD-RSH-CAM supercell at one k-point, with the atoms held where r²SCAN+rVV10 left them after a search in PBEsol, and corrected for its size", "program": "VASP 6.6.1, with our DFT code for the band gap and the permittivities, and pydefect 0.10.1 for the correction", "known_error": "Seventeen donors' levels were 0.19 eV from measured ones on average, but the six deeper than 0.1 eV were 0.4 off and the worst 1.7."}, "notes": ["Only the nearest neighbours are listed, so longer bonds may be left out.", "The remaining notes are on the crystal's structure and ground state.", "Without spin–orbit coupling, the gap in r²SCAN+rVV10 of a compound of Pb, Bi or Po can be far wider than the real one, as it is in PbTe and Bi₂Te₃.", "With spin–orbit coupling a gap in r²SCAN+rVV10 is usually too narrow, so it needn't be nearer the real one than the gap without."], "caution": "Some of these results are doubtful; see the notes after them.", "structure": {"cell": {"a": 11.058, "b": 10.6, "c": 19.535}, "sites": [["Bi", "8e", 0, 0.25, 0.1059], ["Bi", "8e", 0, 0.25, 0.3624], ["P", "8c", 0.0366, 0, 0.25], ["P", "8d", 0.25, 0.2814, 0], ["S", "16f", 0.0707, 0.0046, 0.6646], ["S", "16f", 0.0958, 0.1108, 0.4964], ["S", "16f", 0.1409, 0.1584, 0.2578], ["S", "16f", 0.2404, 0.1738, 0.0864]], "relaxed_in": "r²SCAN+rVV10", "starting_structure": "a measured one from the Crystallography Open Database"}, "values": {"host_band_gap_eV": 2.52, "stable_charges": [1, -1], "further_charges_may_be_stable": true, "transition_levels": [{"charges": "+1/-1", "above_valence_band_eV": 2.44, "below_conduction_band_eV": 0.08}]}, "ground_state": {"method": "r²SCAN+rVV10", "program": "our DFT code", "energy_above_hull_meV_per_atom": 0, "magnetic_order": "none"}, "notes_on_the_results": {"notes": ["Charges from +1 to −1 were calculated, in a supercell of 48 atoms whose images lie 10.6 Å apart. There, at one mean-value k-point, away from Γ, VASP relaxed twelve defect structures with PBEsol, and then, with r²SCAN+rVV10, the best at each charge that the defect held. A relaxation stops, often at its first step in the second functional, once it is predicted to gain under 4 meV more in the first or 8 meV in the second, and that gain is counted. One that runs out of steps may have up to 50 meV left. The size correction (after Kumagai and Oba) uses a static permittivity taken as 25 to 96 by axis. In our DFT code's perturbation theory with r²SCAN a polar vibration is too near zero in frequency to fix the permittivity, and that vibration is taken as real and very soft. Of three sites it is on the one that is lowest at a charge of +1, by 0.15 and 0.21 eV in PBEsol. Its other charges were started only there, and on another site its levels may differ. Of the four sites that S has, only three were calculated.", "VASP then ran DD-RSH-CAM on three of the defect's structures and on the perfect cell, with the atoms held. Those are the states that were stable in r²SCAN or might become so, and the hybrid hasn't tested any other charge. The valence-band top is the perfect cell's highest level, moved by r²SCAN's step from its k-point to the true top, and the gap of 2.5 eV is DD-RSH-CAM's by our DFT code. These values leave out spin–orbit coupling, which narrows the ground state's gap by 0.38 eV. DD-RSH-CAM's share of exact exchange falls from 100% at short range to 13% at long range, which is the inverse of the crystal's electronic permittivity, and is half way between at 0.4 Å.", "As the Fermi level rises through the gap, the defect's charge goes from +1 to −1. (+1/−1) lies 2.44 eV above the valence-band top and 0.08 eV below the conduction-band bottom. It takes more than one electron at once, but there the charge 0 lies 0.08 eV higher by a hydrogen-like estimate, so near that a negative U isn't shown.", "Counting from the valence-band top, the study from r²SCAN+rVV10's energies, in HSE06's gap of 2.3 eV, has (+1/−1) at 2.03 eV. That puts (+1/−1) 0.25 eV below HSE06's conduction-band bottom.", "At a charge of +1, it has 1 P at 1.60 Å, where S had 1 P at 2.05 Å and 1 Bi at 2.81 Å (of which 1 Bi is now 3.63 Å away), and lies 0.6 Å off the site. At a charge of −1, it has 2 Bi at 2.25 to 2.60 Å and 1 P at 2.65 Å, where S had 1 P at 2.05 Å and 1 Bi at 2.81 Å, and lies 1.0 Å off the site, and one P atom has moved 0.7 Å off its site.", "At a charge of +1, DD-RSH-CAM leaves a force of 1.5 eV/Å, net of any in the perfect cell, on an atom, so that state might gain up to some tenths of an eV by relaxing.", "The level (+1/−1) lies so near the conduction-band bottom that the charge −1 may not be stable.", "The remaining notes are on the crystal's structure and ground state.", "An estimate puts this formula's other structure higher. It rests on a stored DFT result in our DFT code's r²SCAN+D4, shifted by a fit to the scale of our DFT code's r²SCAN+rVV10. Only the shift depends on a structure that a learned potential relaxed.", "The ground state's band edges weren't searched for again with spin–orbit coupling, so its gap with that may be too wide."]}, "run_times": {"this_property": ["Our DFT code, r²SCAN DFPT permittivity and Born charges with their ground state (48 atoms, 16 k-points, further k-points of its own for the field's response): 2.0 min on 16 vCPUs (AMD EPYC).", "Our DFT code, RPA@r²SCAN dielectric matrix at one q-point with its ground state (48 atoms, 1 k-point, 4,776 empty bands, 100 eV screening cutoff): 20 min on 16 vCPUs (AMD EPYC).", "Our DFT code, DD-RSH-CAM single point (48 atoms, 9 k-points): 4.6 min on 32 vCPUs (AMD EPYC).", "Our DFT code, DD-RSH-CAM's screened stand-in single point with band energies (48 atoms, 9 k-points, bands at 2 k-points): 6.3 min on 32 vCPUs (AMD EPYC).", "Our DFT code, r²SCAN single point (48 atoms, 12 k-points): 49 s on 4 vCPUs (AMD EPYC).", "Our DFT code, r²SCAN single point (48 atoms, 32 k-points): 18 s on 16 vCPUs (AMD EPYC).", "Our DFT code, r²SCAN single point with band energies, 4 runs (48 atoms): from 14 s (12 k-points, bands at 4 k-points) to 41 s (12 k-points, bands at 37 k-points) on 16 vCPUs (AMD EPYC), summing to 89 s.", "Our DFT code, HSE06 single point with band energies (48 atoms, 9 k-points, bands at 2 k-points): 4.8 min on 32 vCPUs (AMD EPYC).", "Our DFT code, r²SCAN DFPT Γ-point phonons, permittivity and Born charges with their ground state (48 atoms, 16 k-points, further k-points of its own for the field's response): 6.0 min on 16 vCPUs (AMD EPYC).", "Our DFT code, r²SCAN DFPT Γ-point phonons with their ground state (48 atoms, 72 k-points): 21 min on 16 vCPUs (AMD EPYC).", "pydefect, finite-size charge corrections, 16 runs: 2 to 3 s each on 4 vCPUs (AMD EPYC), summing to 33 s.", "Its runs, timed or not, include those on the perfect crystal, and the semilocal search for the defect's structures."]}}